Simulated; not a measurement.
{"formula": "Ba3SrPa2N6", "space_group": "C2/m", "property": "effective masses", "method": {"name": "r²SCAN without spin–orbit coupling or phonons, as the bare bands' conductivity masses, averaged over each edge's carriers at 300 K", "program": "The DFT code and BoltzTraP2 26.3.1", "known_error": "We have no test on f bands, whose masses depend strongly on the functional."}, "notes": ["A carrier's mass is the harmonic mean over directions.", "The distance to the next band is the least at one k-point, among the states within 0.1 eV of the edge.", "In reality an actinide's 5f bands are much changed by spin–orbit coupling and by correlation, which are left out, so the figures for any edge that is made of them are only a rough guide.", "Coordinates of k are in the reciprocal axes of the conventional cell.", "The remaining notes are on the crystal's structure and ground state.", "Few compounds of Pa have been made, so a missing competing phase is likelier than usual.", "The ground state's two gaps alone don't show whether spin–orbit coupling has inverted the bands.", "With spin–orbit coupling a gap in r²SCAN is usually too narrow, unless the bands are inverted, so it needn't be nearer the real one than the gap without."], "caution": "Some of these results are doubtful; see the notes after them.", "structure": {"cell": {"a": 16.67, "b": 3.725, "c": 7.631, "beta": 106.03}, "sites": [["Ba", "2a", 0, 0, 0], ["Ba", "4i", 0.3374, 0, 0.6715], ["Sr", "2c", 0, 0, 0.5], ["Pa", "4i", 0.3307, 0, 0.1703], ["N", "4i", 0.1736, 0, 0.6314], ["N", "4i", 0.1874, 0, 0.0506], ["N", "4i", 0.4643, 0, 0.2363]], "relaxed_in": "r²SCAN", "starting_structure": "a calculated one from the Alexandria database"}, "values": {"electron_mass_mₑ": 0.49, "electron_masses_by_direction_mₑ": {"along b": 0.33, "at 3° from c": 0.4, "at 3° from the normal to the bc plane": 1.5}, "electron_density_of_states_mass_mₑ": 0.57, "effective_density_of_conduction_states_at_300_K_per_cm3": 1.1e+19, "conduction_bottom_at": "zone-boundary point k = (1, 0, 0)", "distance_to_the_next_conduction_band_eV": 0.82, "hole_mass_mₑ": 0.81, "hole_masses_by_direction_mₑ": {"at 8° from the normal to the bc plane": 0.32, "at 8° from c": 3.1, "along b": 3.8}, "hole_density_of_states_mass_mₑ": 1.5, "effective_density_of_valence_states_at_300_K_per_cm3": 4.5e+19, "valence_top_at": "zone-boundary point k = (1, 0, 0)", "distance_to_the_next_valence_band_eV": 0.36}, "ground_state": {"method": "r²SCAN", "program": "dft", "energy_above_hull_meV_per_atom": 13, "magnetic_order": "none"}, "notes_on_the_results": {"notes": ["The gap of these bands, 0.21 eV, is well under HSE06's with spin–orbit coupling, 0.74, so their edges may be other states than the real ones, or have other shapes.", "The remaining notes are on the crystal's structure and ground state.", "In r²SCAN, a gap as narrow as this crystal's is often half the real one, or less."]}, "run_times": {"this_property": ["r²SCAN single point with band energies, 5 runs (12 atoms, 96 k-points): from 17 s (bands at 69 k-points) to 49 s (bands at 254 k-points) on 16 vCPUs (Intel Xeon), summing to 2.5 min.", "BoltzTraP2, band interpolation and Boltzmann transport (12 atoms, 3 bands, 552 irreducible k-points): 6 s on 4 vCPUs (AMD EPYC).", "Together these used 41 vCPU-minutes."]}}